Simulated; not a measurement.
{"formula": "Li5NpS6", "space_group": "C2/m", "property": "orbital make-up of the electronic states", "method": {"name": "r²SCAN, with Löwdin's projections of the states", "program": "our DFT code", "known_error": "In our tests on 61 crystals, our DFT code and VASP agreed within 0.05 eV on a centre and 1 point on a share nine times in ten, but another choice of orbitals often changes a share by 10 to 60% of itself, and typically moves a centre by 0.1 eV, or by 0.3 for an early metal's d and 0.7 for a metal's p."}, "notes": ["Our DFT code projects the states on free atoms' orbitals, made orthogonal by Löwdin's method, and our own script averages over energy, so counts and shares are approximate.", "The remaining notes are on the crystal's structure and ground state.", "A partly filled 5f shell has several states in r²SCAN, and a calculation can end in one that is up to 0.1 eV per atom above the lowest, with another gap and another ranking of the magnetic orders.", "The ground state's moments on neptunium are the spins alone, without the orbital moments that spin–orbit coupling brings. The real moments on neptunium, and their order, may be quite different, or they may vanish."], "caution": "The crystal's structure or ground state is in some doubt; see the notes after the results.", "structure": {"cell": {"a": 6.43, "b": 11.073, "c": 6.365, "beta": 109.46}, "sites": [["Li", "2a", 0, 0, 0], ["Li", "4g", 0, 0.3354, 0], ["Li", "4h", 0, 0.1674, 0.5], ["Np", "2d", 0, 0.5, 0.5], ["S", "4i", 0.2563, 0, 0.7387], ["S", "8j", 0.2416, 0.3391, 0.7493]], "relaxed_in": "r²SCAN", "starting_structure": "a calculated one from the Alexandria database"}, "values": {"filled_shells": null, "shares_at_the_fermi_level_percent": null}, "ground_state": {"method": "r²SCAN", "program": "our DFT code", "energy_above_hull_meV_per_atom": 126, "magnetic_order": "antiferromagnetic"}, "notes_on_the_results": {"notes": ["A run for this analysis departs from the ground state's: a moment differs by 1.70 μB. So one of the two isn't converged, or they are in different states. For that reason its figures, which follow, don't count as the crystal's values. Filled states per atom, of the shells that this analysis covers, with their centre, and in brackets their mean energies around the 10% and the 90% mark: Np 6d, 2.9 electrons at −4.71 eV (−11.92 to −1.80); Np 5f, 3.9 electrons at −1.47 eV (−2.37 to −0.91); S 3p, 4.7 electrons at −1.95 eV (−3.41 to −0.55). Energies are from the Fermi level, and states are counted down to −12 eV, or −17 for Np 6d and S 3p. A shell may have gaps between its marks, and a little weight in a distant band can pull either one far out. The d shell of Np is wide enough to take in part of its neighbours' states, so its count can be too high. In reality the 5f states of Np are much changed by spin–orbit coupling and by correlation, which are left out, so their figures are only a rough guide.", "A run for this analysis departs from the ground state's: a moment differs by 1.70 μB. So one of the two isn't converged, or they are in different states. For that reason its figures, which follow, don't count as the crystal's values. States at the Fermi level, per eV and per atom of each element: Np 6d 0.004, Np 5f 7.167 and S 3p 0.090. So the states there are 93% Np 5f and 7% S 3p. All the states, of both spins, per eV and atom: 0.645 at the Fermi level. Below it they average 0.155 over 0.3 eV and 0.740 over 1.5 eV, and above it 0.556 and 0.670. Averaged over about 0.1 eV, the curve that gives those means has 0.106 at its own Fermi level, so the figures at the Fermi level depend much on how the states are smeared and sampled. Within 1.5 eV of the Fermi level, and averaged over about 0.1 eV, that density is highest (1.87) at +0.70 eV, and stays above half of that from +0.53 to +0.83 eV. Unaveraged, it is under 0.002, as in a gap or a very light band, from about +0.82 to +1.08 eV. In reality the 5f states of Np are much changed by spin–orbit coupling and by correlation, which are left out, so their figures are only a rough guide.", "The remaining notes are on the crystal's structure and ground state.", "Only some starts reach its moments, and DFT often gives such a metal moments that the real one lacks, so this one's may not be real.", "In its magnetic order, a distortion strains the crystal by up to 0.2%, which is averaged out in the structure that is given.", "The ground state's Fermi level lies about 0.2 eV below a gap of about 1.2 eV, with 2 holes between them for every 24 atoms. r²SCAN puts the filled 5f levels of neptunium too high and the empty ones too low, which can close a gap."]}, "run_times": {"this_property": ["Our DFT code, r²SCAN single point with density of states, 4 runs (24 atoms, 847-point k-mesh for the density of states, spin-polarised): from 19 min (144 k-points) to 29 min (405 k-points) on 16 vCPUs (Intel Xeon), summing to 95 min."]}}